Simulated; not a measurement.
{"formula": "DyNiP", "space_group": "P6_3/mmc", "property": "band gap", "method": {"name": "HSE06, without phonons or spin–orbit coupling", "program": "our DFT code", "known_error": "In our tests HSE06 closed several narrow gaps, of up to 0.3 eV, and an optical one of 0.75 eV. A zero can also be false where the real crystal has a lower symmetry."}, "notes": ["The remaining notes are on the crystal's structure and ground state.", "Dy is calculated as trivalent, with its 4f electrons held in the core, so their moment and levels are left out. Its PAW file is pslibrary's, regenerated with an added f projector that was set by agreement with VASP."], "values": {"band_gap_eV": 0.0}, "structure": {"cell": {"a": 3.872, "c": 15.427}, "sites": [["Dy", "2a", 0, 0, 0], ["Dy", "2b", 0, 0, 0.25], ["Ni", "4f", "1/3", "2/3", 0.1284], ["P", "4f", "1/3", "2/3", 0.623]], "relaxed_in": "r²SCAN", "starting_structure": "a calculated one from the Materials Project"}, "ground_state": {"method": "r²SCAN", "program": "our DFT code", "energy_above_hull_meV_per_atom": 0, "band_gap_eV": 0.0, "magnetic_order_without_4f_moments": "none"}, "run_times": {"this_property": ["Our DFT code, HSE06 single point with band energies (12 atoms, 98 k-points, bands at 3 k-points): 1.9 min on 16 vCPUs (AMD EPYC)."]}}